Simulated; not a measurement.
{"material": "amorphous Hf₇₇La₁₈Ba₅ oxide", "nominal_atomic_percent": {"Ba": 1.75, "Hf": 26.92, "La": 6.29, "O": 65.03}, "how_its_cells_were_made": "The learned potential PET-MAD-S 1.6 cooled 6 melts of about 100 atoms (starting temperature 4100 to 4500 K) at 91 to 99 K/ps, with its pressure corrected to DFT's, to 45% of their starting temperature, and then to 300 K in a few ps. VASP, in r²SCAN+rVV10 without spin, then relaxed each glass's atoms and volume at 0 K. Springs kept the hot anions from pairing. So fast a quench leaves more disorder than a real glass has, and the composition may really crystallise or unmix.", "cell": "Number 6 of 6. One cell's values scatter about the glass's.", "atoms_in_the_cell": {"Ba": 1, "Hf": 27, "La": 8, "O": 67}, "structure": {"method": "A learned potential's quench, last relaxed in r²SCAN+rVV10 by our DFT code.", "cubic_cell_side_angstrom": 11.238, "positions_angstrom": {"Ba": [[7.49, 4.73, 9.58]], "Hf": [[2.13, 10.55, 2.56], [9.95, 10.79, 7.21], [7.91, 0.77, 1.23], [4.36, 2.88, 8.11], [10.32, 3.02, 6.86], [0.45, 7.9, 1.19], [3.5, 5.72, 2.63], [4.97, 7.94, 9.08], [4.83, 0.86, 5.01], [6.77, 3.39, 2.67], [9.99, 3.52, 0.64], [3.17, 10.71, 10.9], [4.32, 9.0, 5.91], [3.47, 5.12, 10.31], [8.45, 6.22, 1.87], [9.92, 6.68, 6.39], [1.73, 0.81, 6.18], [3.73, 3.77, 4.93], [6.27, 6.55, 4.32], [4.97, 0.6, 1.85], [7.34, 1.62, 6.88], [6.5, 10.93, 9.43], [2.81, 6.36, 6.65], [0.68, 8.97, 5.02], [0.33, 5.55, 9.49], [7.14, 8.13, 6.89], [1.3, 2.14, 9.17]], "La": [[8.12, 9.81, 3.92], [1.39, 8.85, 8.71], [5.82, 8.43, 1.15], [10.5, 1.28, 3.72], [9.02, 8.2, 9.95], [2.02, 2.93, 1.22], [0.39, 5.26, 3.75], [10.78, 11.13, 0.02]], "O": [[11.01, 3.43, 2.36], [4.9, 7.13, 2.89], [2.72, 1.71, 7.71], [0.48, 2.34, 5.47], [7.91, 6.63, 5.77], [5.18, 4.72, 3.86], [2.56, 3.9, 3.22], [8.05, 0.04, 8.0], [3.42, 4.34, 6.84], [5.1, 0.19, 10.84], [0.75, 0.69, 2.01], [8.18, 2.14, 3.04], [4.05, 10.97, 3.54], [0.85, 8.99, 2.95], [3.95, 4.65, 1.01], [9.11, 1.87, 0.12], [0.82, 10.18, 6.82], [5.4, 2.6, 6.2], [10.36, 4.81, 5.82], [7.97, 10.88, 10.76], [1.39, 10.99, 4.43], [10.4, 6.34, 1.94], [6.74, 7.02, 8.45], [5.21, 2.09, 3.38], [5.94, 1.54, 8.5], [4.91, 6.79, 5.94], [6.31, 9.02, 10.13], [0.86, 7.3, 6.69], [0.28, 2.39, 10.9], [3.51, 8.06, 7.54], [3.11, 0.93, 1.22], [7.51, 7.72, 2.92], [1.83, 6.55, 2.09], [3.55, 9.31, 9.64], [6.74, 0.32, 5.38], [9.26, 1.35, 6.07], [9.99, 8.85, 0.7], [6.31, 2.06, 1.13], [10.1, 10.24, 5.17], [6.23, 8.71, 5.07], [5.75, 9.47, 7.66], [3.7, 10.89, 6.23], [3.05, 1.92, 5.06], [9.97, 4.94, 10.55], [10.57, 7.46, 4.65], [4.99, 4.48, 9.1], [1.5, 9.66, 0.56], [8.4, 3.24, 7.54], [0.4, 7.42, 10.39], [9.31, 11.05, 2.27], [8.99, 8.75, 7.11], [9.99, 6.47, 8.39], [7.58, 5.18, 3.44], [2.66, 8.42, 5.04], [2.31, 6.02, 8.72], [7.64, 6.92, 0.23], [8.08, 4.27, 1.16], [4.48, 6.87, 10.67], [6.59, 10.62, 2.13], [0.3, 3.79, 8.33], [2.64, 5.65, 4.76], [3.06, 2.99, 9.86], [11.22, 1.23, 7.78], [1.61, 0.24, 9.86], [10.45, 9.95, 9.07], [3.92, 9.81, 1.38], [1.51, 4.85, 10.96]]}}, "density": {"method": "The volume that VASP's r²SCAN+rVV10 gave after the learned potential's quench.", "known_error": "It was 4% from the measured density (root mean square) in 45 oxide glasses and dense films.", "g_per_cm3": 8.35}, "thermal_conductivity": {"method": "Calculated by the harmonic theory of Allen and Feldman, in r²SCAN+rVV10 without spin, by our plane-wave PAW DFT code. That relaxed the cell's atoms again at its volume, to 0.003 eV/Å, and found its force constants by perturbation theory, at 500 eV and Γ. They were interpolated to 4×4×4 wavevectors, with the long-ranged forces of the Born charges. A mode's diffusivity sums its couplings to the others by the heat flux, and we gave that sum's delta function a Gaussian's standard deviation of 0.99 meV, which is four spacings of the lower half of the modes. The modes have Bose–Einstein statistics, and the structure is frozen at every temperature. Anharmonicity, the long free paths of sound waves, any electrons' heat and a film's interfaces are left out.", "known_error": "It usually reads low, and it failed its check on films. For about 55 bulk oxide glasses at room temperature, it gave a median 0.8 of the measured value, and 0.65 to 1.1 for eight in ten. About a quarter of those were measured as diffusivities, which we multiplied by our own heat capacities. For 19 oxide and nitride films the median was 0.8 too, but that range was 0.5 to 1.6, and it predicted the changes between one laboratory's films no better than assuming none. In–Zn and In–Ga–Zn oxides read 0.45 to 0.75, and no oxide of Hf or Zr could be checked. Other temperatures are nearly unchecked, and the cold values can be much lower still, as Si₃N₄'s was at 100 K.", "at_300_k_w_per_m_k": 0.765, "along_x_y_and_z_at_300_k_w_per_m_k": [0.791, 0.762, 0.741], "by_temperature_w_per_m_k": {"100 K": 0.398, "150 K": 0.539, "200 K": 0.642, "250 K": 0.714, "300 K": 0.765, "400 K": 0.827, "500 K": 0.86, "600 K": 0.88}}, "dielectric_response": {"method": "Perturbation theory in r²SCAN+rVV10 by our DFT code, on a shifted 2×2×2 mesh, with the ions' part from the harmonic modes at Γ. One soft mode can dominate that part in a cell.", "known_error": "These weren't themselves checked against measurements. In 356 oxide cells both constants were a median 2% above those of a method in VASP, whose static constant erred by about 25% against measured oxides. That one was 1.6 to 1.8 times too high for five of nine films with much La or Zr, and only 0.4 to 0.6 of the four highest measured constants, those of Nb₂O₅, SrTa₂O₆, LaLuO₃ and a bismuth borate.", "electronic_dielectric_constant": 4.18, "static_dielectric_constant": 19.9, "mean_born_charges_e": {"Ba": 2.93, "Hf": 4.84, "La": 4.24, "O": -2.5}}, "run_times": ["r²SCAN+rVV10 relaxation, perturbation theory with a field and Allen–Feldman sums in our DFT code (103 atoms): 1,041 s on 16 vCPUs (AMD EPYC)."]}